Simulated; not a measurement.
{"formula": "SrY2Ag", "space_group": "P4mm", "property": "orbital make-up of the electronic states", "method": {"name": "r²SCAN, with Löwdin's projections of the states", "program": "our DFT code", "known_error": "In our tests on 61 crystals, our DFT code and VASP agreed within 0.05 eV on a centre and 1 point on a share nine times in ten, but another choice of orbitals often changes a share by 10 to 60% of itself, and typically moves a centre by 0.1 eV, or by 0.3 for an early metal's d and 0.7 for a metal's p."}, "notes": ["Our DFT code projects the states on free atoms' orbitals, made orthogonal by Löwdin's method, and our own script averages over energy, so counts and shares are approximate.", "A shell's centre is the mean energy of the middle 80% of its filled states, over all its element's atoms, and its marks are the means around their 10% and 90% points. Its count includes its share of the bonds, so a formally empty shell has one too.", "Energies are from the Fermi level, and states are counted down to −12 eV, or −17 for Y 4d. A shell may have gaps between its marks, so its centre is a mean and needn't be a level. Weight in a distant band can pull a mark far out, and the centre too.", "Densities of states are of both spins, and are converged to about 5%, except beside narrow peaks and in dips. Those at the Fermi level are averaged over about 0.1 eV, so beside a steep edge they take in its tail.", "The rest of the states lies in shells that aren't named, such as most elements' outer s, or in no orbital, as between the atoms. Most metals' empty p shells aren't projected on, so their neighbours' counts and shares take in part of that weight.", "The empty d shell of Sr is projected on for the shares, and not for the counts.", "The d shells of Sr and Y are wide enough to take in part of the neighbours' states, so their weight in the filled states and at the Fermi level can be too high.", "The remaining notes are on the crystal's structure and ground state.", "r²SCAN can give a metal moments that are too large, or that the real one lacks, and can choose the wrong order."], "structure": {"cell": {"a": 3.744, "c": 9.287}, "sites": [["Sr", "1a", 0, 0, 0], ["Y", "1a", 0, 0, 0.4023], ["Y", "1b", 0.5, 0.5, 0.6579], ["Ag", "1b", 0.5, 0.5, 0.2375]], "relaxed_in": "r²SCAN", "starting_structure": "a calculated one from the Alexandria database"}, "values": {"filled_shells": {"Y 4d": {"electrons_per_atom": 2.1, "centre_eV": -1.07, "lower_mark_eV": -3.2, "upper_mark_eV": -0.3}, "Ag 4d": {"electrons_per_atom": 9.8, "centre_eV": -5.1, "lower_mark_eV": -5.3, "upper_mark_eV": -4.8}}, "states_at_the_fermi_level_per_eV_per_atom": 0.49, "mean_states_per_eV_per_atom_in_ranges_from_the_fermi_level": {"−1.5 to 0 eV": 0.82, "−0.3 to 0 eV": 0.71, "0 to 0.3 eV": 0.62, "0 to 1.5 eV": 1.08}, "shares_at_the_fermi_level_percent": {"Y 4d": 49, "Sr 4d": 27, "Ag 4d": 1, "the rest": 23}, "states_at_the_fermi_level_per_eV_per_atom_of_its_element": {"Sr 4d": 0.54, "Y 4d": 0.48, "Ag 4d": 0.027}}, "ground_state": {"method": "r²SCAN", "program": "our DFT code", "energy_above_hull_meV_per_atom": 85, "magnetic_order": "ferromagnetic"}, "notes_on_the_results": {"notes": ["Within 1.5 eV of the Fermi level the density of states, per eV and atom and averaged over about 0.1 eV, is highest (1.48) at +0.45 eV. Within 1.5 eV of the Fermi level it is lowest (0.49) at the Fermi level."]}, "run_times": {"this_property": ["Our DFT code, r²SCAN single point with density of states, 2 runs (4 atoms, 400 k-points, 2,268-point k-mesh for the density of states, spin-polarised): 36 to 43 s each on 16 vCPUs (AMD EPYC).", "Of these, the runs added for the analysis of the shells (methods run: r²SCAN) used 11 vCPU-minutes.", "Of these, the runs added for the analysis of the Fermi level (methods run: r²SCAN) used 9.6 vCPU-minutes.", "A calculation may also rest on runs that weren't added for it."]}}